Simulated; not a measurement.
{"formula": "Ni2RhS4", "space_group": "P-1", "property": "magnetic ground state among collinear orders", "method": {"name": "r²SCAN", "program": "dft", "known_error": "On metals of V to Ni other than oxides and halides in our tests, it told rightly whether a magnet has a net moment or is an antiferromagnet in 82 of 96, made strong magnets' net moments 14% too large on average, and gave moments to 13 of 22 that have no magnetic order. Its competing phases and elements may have used any of our builds. Put on one zero, their energies agreed within 0.13 meV per atom in nine of ten, but about one magnetic run in fifty ended in another state."}, "notes": ["The moments are spins alone, and a site's is that within a sphere whose radius is about 0.4 of its atom's shortest bond.", "A label such as S1 counts that element's sites, in the structure's order.", "Plain r²SCAN's moments in the antiferromagnetic metals that we tested were about right where the measured ones are large, but 1 to 2 μB too high where those are about 2 μB or less. Plain r²SCAN also gives moments, small or large, to many metals that have no magnetic order.", "Without a U, r²SCAN can turn an insulating sulfide or selenide with moments into a metal, as r²SCAN did GaV₄S₈ in our tests, though most such metals had no gap in HSE06 either."], "caution": "Some of these results are doubtful; see the notes after them.", "structure": {"cell": {"a": 3.651, "b": 5.712, "c": 5.793, "alpha": 64.9, "beta": 78.21, "gamma": 84.89}, "sites": [["Ni", "2i", 0.3489, 0.3109, 0.4473], ["Rh", "1a", 0, 0, 0], ["S", "2i", 0.1029, 0.4537, 0.7461], ["S", "2i", 0.415, 0.0377, 0.2531]], "relaxed_in": "r²SCAN", "starting_structure": "a calculated one from the Alexandria database"}, "values": {"magnetic_order": "antiferromagnetic", "kind_of_order_is_decided_in_this_method": true, "net_moment_μB_per_formula_unit": 0.0, "site_moments_μB": {"Ni": [0.33, -0.33], "Rh": [0.05, -0.05], "S1": [0.04, -0.04]}, "list_of_orders": [{"order": "the ground state's order (spins opposed in all of the Ni–Ni pairs at 3.32 Å, all at 3.45 Å and none at 4.61 Å)", "energy_meV_per_magnetic_atom": -3.6}, {"order": "spins opposed in all of the Ni–Ni pairs at 3.32 Å, none at 3.45 Å and none at 4.61 Å", "energy_meV_per_magnetic_atom": -3.3}, {"order": "spins opposed in all of the Ni–Ni pairs at 3.32 Å, none at 3.45 Å and all at 4.61 Å", "energy_meV_per_magnetic_atom": -3.0}, {"order": "spins opposed in all of the Ni–Ni pairs at 3.32 Å, all at 3.45 Å and all at 4.61 Å (0.2 μB on Ni)", "energy_meV_per_magnetic_atom": -2.1}, {"order": "no moments", "energy_meV_per_magnetic_atom": 0}]}, "ground_state": {"method": "r²SCAN", "program": "dft", "energy_above_hull_meV_per_atom": 44}, "notes_on_the_results": {"notes": ["By their coarse meshes of k-points, the list's energies can be several meV off.", "The crystal lies 44 meV per atom above another structure of this formula, one from the Materials Project in space group Imma.", "Spins are parallel out to 2.84 Å, and opposed in all of the Ni–Ni pairs at 3.32 Å and in all at 3.46 Å. The spins form alternating (1 −1 0) layers, 2.9 Å apart. DFT often gives a metal weak moments that the real one lacks, so this one's may not be real.", "This is the lowest state found from 17 collinear starts. The list's distances and energies, per Ni, are from rougher runs with fewer k-points, on the structure relaxed from parallel spins. With the two compared states relaxed and with the full k-points, this state lies 4.8 meV per Ni below the state without moments."]}}